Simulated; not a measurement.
{"formula": "Mn2ZrSnO6", "space_group": "R3", "property": "electric field gradients and quadrupole couplings", "method": {"name": "r²SCAN+U (U = 1.7 eV on Mn)", "program": "dft", "known_error": "In our tests on 74 crystals, none a known magnet or with a U, 83 quadrupole couplings lay typically 10% from the measured ones, but small ones can be far off, and in four salts with nearly degenerate d orbitals Fe's Mössbauer splittings were mostly 1.6 to 3 times too large."}, "notes": ["The gradients are for atoms at rest. Vzz is the tensor's principal value of largest size. A coupling is the size of eQVzz/h, for the isotope's tabulated quadrupole moment Q (Stone, IAEA, INDC(NDS)-0833, 2021). A site's number counts its element's sites in the structure's order.", "Spin–orbit coupling is left out, which can move the gradients at and beside Sn. In our tests it moved some heavy elements' by next to nothing, and Bi's in Bi₂Se₃ by over half.", "The gradients are those of the magnetic state, whose order, uneven filling of the orbitals or slight distortion can give a site a gradient or an asymmetry that the structure's symmetry forbids. Where it makes a site's atoms differ, the largest is given. An NQR line leaves out the hyperfine field of that order, which would split it.", "The remaining notes are on the crystal's structure and ground state.", "In our tests on oxides of divalent Mn or Ni, the gap in r²SCAN with a U was mostly too narrow, by up to 1.8 eV.", "r²SCAN+U can choose the wrong magnetic order, or give one to a crystal that really has none."], "caution": "Some of these results are doubtful; see the notes after them.", "values": {"sites": {"Mn1": {"Vzz_1e21_V_per_m2": 3.89, "asymmetry": 0.0, "Vzz_axis": "along c", "isotope": "55Mn", "quadrupole_coupling_size_MHz": 31.0, "highest_NQR_line_MHz": 9.31}, "Mn2": {"Vzz_1e21_V_per_m2": 4.64, "asymmetry": 0.0, "Vzz_axis": "along c", "isotope": "55Mn", "quadrupole_coupling_size_MHz": 37.0, "highest_NQR_line_MHz": 11.1}, "Zr": {"Vzz_1e21_V_per_m2": 1.7, "asymmetry": 0.0, "isotope": "91Zr", "quadrupole_coupling_size_MHz": 7.25, "highest_NQR_line_MHz": 2.17}, "Sn": {"Vzz_1e21_V_per_m2": 1.55, "asymmetry": 0.0}, "O1": {"Vzz_1e21_V_per_m2": 5.73, "asymmetry": 0.55, "isotope": "17O", "quadrupole_coupling_size_MHz": 3.54, "highest_NQR_line_MHz": 1.01}, "O2": {"Vzz_1e21_V_per_m2": 3.54, "asymmetry": 0.98, "isotope": "17O", "quadrupole_coupling_size_MHz": 2.19, "highest_NQR_line_MHz": 0.581}}}, "structure": {"cell": {"a": 5.403, "c": 14.291}, "sites": [["Mn", "3a", 0, 0, 0], ["Mn", "3a", 0, 0, 0.4955], ["Zr", "3a", 0, 0, 0.2169], ["Sn", "3a", 0, 0, 0.7142], ["O", "9b", 0.0467, 0.3502, 0.7842], ["O", "9b", 0.0486, 0.6932, 0.286]], "relaxed_in": "r²SCAN+U (U = 1.7 eV on Mn)", "starting_structure": "a calculated one from the Alexandria database"}, "ground_state": {"method": "r²SCAN+U", "program": "dft", "energy_above_hull_meV_per_atom": 28, "magnetic_order": "ferrimagnetic"}, "notes_on_the_results": {"notes": ["By Löwdin's projections, Mn1's d orbitals hold 5.23 electrons, and dxy + dx²−y² − (dxz + dyz)/2 − dz² is +0.02, with z along the axis of Vzz; Mn2's d orbitals hold 5.23 electrons, and dxy + dx²−y² − (dxz + dyz)/2 − dz² is +0.02, with z along the axis of Vzz. These counts move charge from anions to cations, so they compare only between sites with like neighbours, and to about 0.03 electron. A positive imbalance makes Vzz more positive, but uneven p orbitals, which aren't counted, often outweigh it.", "Where the asymmetry is near 1, Vzz's sign and axis say little.", "The remaining notes are on the crystal's structure and ground state.", "Its opposed Mn moments are equal, as in an antiferromagnet, and it counts as ferrimagnetic only because no symmetry relates their sites."]}, "run_times": {"this_property": ["r²SCAN+U single point with electric field gradients (10 atoms, 7×7×7 k-mesh, spin-polarised): 49 s on 4 vCPUs (AMD EPYC).", "r²SCAN+U single point (10 atoms, 7×7×7 k-mesh, spin-polarised): 62 s on 4 vCPUs (AMD EPYC).", "Together these used 7.4 vCPU-minutes."]}}